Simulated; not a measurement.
{"formula": "Ti4CN3", "space_group": "Pm-3m", "property": "surface energy and work function", "of": {"face": "(1 1 0)", "termination": "half a plane of Ti2N2, with Ti2CN at 1.50 Å beneath it as cut"}, "method": {"name": "r²SCAN on a slab", "program": "dft", "known_error": "In our r²SCAN tests, work functions were 0.2 eV too low on average and up to 0.7 (37 faces of 16 crystals), and five elements' mean surface energies within 21% of measurement; compounds' are untested."}, "notes": ["The surface stress is rough: in our test on one face of a metal, it went from 0.8 to 1.9 N/m with the mesh and the thickness.", "The cut leaves half of one plane on each side, and a face that ends in a whole plane can have very different values.", "The cut breaks 54.7 Ti–Ti (3.01 Å), 23.4 Ti–N (2.13 Å) and 7.8 Ti–C (2.13 Å) bonds per nm², for the two new faces together.", "The slab is bare and stoichiometric. A learned potential (PET-OMat) chose its cut and starting positions, from which r²SCAN relaxed it. A reconstruction may have been missed, and no other thickness was tried."], "values": {"surface_energy_J_per_m2": 2.37, "work_function_eV": 2.85, "tensile_surface_stress_averaged_over_directions_N_per_m": 2.1, "outer_atoms_move_out_from_slab_middle_A": {"Ti": -0.22, "N": -0.09}}, "structure": {"cell": {"a": 4.254}, "sites": [["Ti", "1a", 0, 0, 0], ["Ti", "3c", 0, 0.5, 0.5], ["C", "1b", 0.5, 0.5, 0.5], ["N", "3d", 0.5, 0, 0]], "relaxed_in": "r²SCAN", "starting_structure": "an ordered model of a disordered alloy, made by putting other elements into a structure from the Materials Project or the Crystallography Open Database and relaxing it with the learned potential PET-OMat", "slab": {"atoms": 32, "thickness_A": 12.0, "surface_cell": {"a": 4.25, "b": 6.02, "gamma": 90.0}}}, "ground_state": {"method": "r²SCAN", "program": "dft", "energy_above_hull_meV_per_atom": 5, "magnetic_order": "none"}, "run_times": {"this_property": ["The learned potential PET-OMat, first guess at the structure, which DFT may not use (8 atoms): 9 s on 4 vCPUs (Intel Xeon).", "The learned potential PET-OMat, screening and relaxations of candidate slabs, 3 runs (at most 112 atoms): from 42 s (1 face) to 58 s (7 faces) on 16 vCPUs, summing to 2.4 min.", "r²SCAN relaxation in a fixed cell, 3 runs (cell with vacuum): from 14 s (24 atoms, 81 k-points, 5 steps) to 74 s (48 atoms, 36 k-points, 6 steps) on 16 vCPUs (AMD EPYC), summing to 2.0 min.", "r²SCAN single point, 3 runs (cell with vacuum): from 11 s (24 atoms, 169 k-points) to 54 s (48 atoms, 78 k-points) on 16 vCPUs (AMD EPYC), summing to 1.8 min.", "r²SCAN single point, 3 runs (8 atoms): from 14 s (2,704 k-points) to 36 s (2,730 k-points) on 4 vCPUs (AMD EPYC), summing to 86 s.", "Together these used 1.8 vCPU-hours.", "These runs were for 3 cuts of its faces together."]}}